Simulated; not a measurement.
{"formula": "MgCo2Al", "space_group": "P4/mmm", "property": "optical response and colour of a metal", "method": {"name": "r²SCAN", "program": "dft", "known_error": "In our tests on 21 metals, its reflectance near 633 nm missed the measured one by 4 percentage points in the median, but by 19 to 28 in copper, TiN and AuAl₂, and in an earlier test by 38 in VN."}, "notes": ["The spectrum is that of independent particles, without local fields or spin–orbit coupling. The free electrons' damping isn't calculated, but taken as 0.1 eV. The transitions between bands are smeared by 0.1 eV, and their lifetimes, which would smooth peaks and dips, are left out.", "A reflectance is a flat surface's at normal incidence, and the colour is that of its mirror reflection in daylight. They and ε are means over polarisations. The film is free-standing and has that mean ε, and the sunlight is AM1.5G. The sphere is far smaller than the wavelength, and a value for a range is a mean over photon energy.", "These are the figures of the magnetic order that is given, and can change much with that order. The plasma energy and colour can be far off if the moments are false.", "The lowest plasmon is taken as the first energy at which ε₁ rises through zero with an ε₂ under 2, or under 5 if that zero is sharp. The strongest peak of energy loss can lie far higher. Over 8 eV ε₁ often grazes zero, so the plasmon can be many eV wide, and another zero could have counted. Its energy hasn't been tested against measurement.", "The remaining notes are on the crystal's structure and ground state.", "r²SCAN puts the magnetic metals Cr, Fe and Co too low in energy beside many of their compounds, so one that has been made can seem unstable, most of all where that element is among its competing phases.", "r²SCAN can give a metal moments that are too large, or that the real one lacks, and can choose the wrong order."], "values": {"unscreened_plasma_energy_of_free_electrons_eV": 3.7, "least_unscreened_plasma_energy_over_polarisations_eV": 3.43, "polarisation_of_plasmon_and_onset": "across c", "lowest_plasmon_eV": 16.49, "interband_onset_eV": null, "reflectance_percent": {"450 nm": 55, "550 nm": 55, "633 nm": 59, "650 nm": 58}, "permittivity_at_633_nm": {"ε1": -2.2, "ε2": 25}, "interband_ε2": {"0.5 eV": 36, "0.75 eV": 30, "1 eV": 32, "1.25 eV": 22, "1.5 eV": 25, "2 eV": 23, "3 eV": 9.4, "5 eV": 8.7}, "plasmonic_quality_−ε1/ε2_at_633_nm": 0.09, "colour_CIELAB": {"L*": 80, "a*": 2, "b*": 1, "C*": 2}, "sunlight_absorbed_by_an_opaque_piece_percent": 44, "daylight_through_a_10_nm_film_percent": 23, "width_of_hyperbolic_range_eV": 0.0, "absorption_of_a_small_sphere_in_water_um2_per_um3": {"400 to 700 nm": 18, "700 to 1350 nm": 5.0}, "mean_interband_ε2_from_800_to_2500_nm": 28}, "structure": {"cell": {"a": 2.901, "c": 6.17}, "sites": [["Mg", "1a", 0, 0, 0], ["Co", "2h", 0.5, 0.5, 0.2737], ["Al", "1b", 0, 0, 0.5]], "relaxed_in": "r²SCAN", "starting_structure": "a guess, made by putting other elements into a known structure and scaling its cell"}, "ground_state": {"method": "r²SCAN", "program": "dft", "energy_above_hull_meV_per_atom": 168, "magnetic_order": "antiferromagnetic"}, "notes_on_the_results": {"notes": ["The free electrons' plasma energy is 3.70 eV (3.8 across c and 3.4 along c). The plasmon is given for light polarised across c, where the crystal conducts best. That polarisation's ε₁ first rises through zero at 0.76 eV, but with an ε₂ of 25 that is too damped to count as a plasmon. The lowest zero that is sharp, or has little loss, is the plasmon at 16.49 eV.", "Up to 8 eV, the mean ε₂ of the transitions between bands has local peaks of 37 at 0.5 eV and 11 at 4.5 eV. For light polarised across c, the ε₂ of the transitions between bands is already over 1 at 0.3 eV, the lowest energy that is looked at, so no onset is given. A clear window, in which it stays under 1 just above the plasmon, is looked for only where the plasmon lies under 5 eV.", "At 633 nm, by axis, ε is −5.9 + 27i across c and 5.1 + 21i along c. Depending on the polarisation, it reflects 62% across c and 51% along c, a contrast of 12 points by the unrounded values.", "Between 0.5 and 5 eV, a small sphere of it in water absorbs with its most prominent peak at 3.20 eV, where its cross-section for each volume is 42 μm² per μm³ and ε is −3.1 + 6.6i for the polarisation that absorbs most. By 5 eV that cross-section has risen further, to 59. The sphere's plasmon needs ε₁ near −3.5 and a small ε₂.", "From 0.96 eV to 1.57 eV, ε₁ is negative for one polarisation and positive for another, and that is the widest of several such stretches. But to count as hyperbolic it has to be larger in size than ε₂ in both, and no such range is 0.05 eV wide. Within that stretch it comes nearest at 1.20 eV, where ε is 8.3 + 20i across c and −11 + 30i along c."]}, "run_times": {"this_property": ["r²SCAN single point with independent-particle optics (8 atoms, 810 k-points, 405-point k-mesh for the optics, 103 bands, k·p interpolation between the k-points, spin-polarised): 2.0 min on 4 vCPUs (AMD EPYC)."]}}